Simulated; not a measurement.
{"formula": "HgZnS2", "space_group": "Cm", "property": "surface energy and band edges", "of": {"face": "(0 0 1)", "terminations": ["half a plane of Hg, with S at 1.52 Å beneath it as cut", "half a plane of Hg, with S at 0.47 Å beneath it as cut"]}, "method": {"name": "r²SCAN on a slab", "program": "dft"}, "notes": ["The cut leaves half of one plane on each side, and a face that ends in a whole plane can have very different values.", "The cut breaks 11.5 Hg–S (2.55 to 2.57 Å) bonds per nm², for the two new faces together.", "The slab's two sides differ, so its energy and stress are their means, and any pair of numbers is in the order of the terminations.", "The slab is bare and stoichiometric. A learned potential (PET-OMat) chose its cut.", "The values leave out spin–orbit coupling."], "caution": "Some of these results are doubtful; see the notes after them.", "values": {"mean_surface_energy_J_per_m2": null, "ionisation_energy_eV": null, "electron_affinity_eV": null}, "structure": {"cell": {"a": 13.21, "b": 3.96, "c": 6.98, "beta": 99.4}, "sites": [["Hg", "2a", 0, 0, 0], ["Hg", "2a", 0.2428, 0, 0.7271], ["Zn", "2a", 0.4916, 0, 0.4785], ["Zn", "2a", 0.7483, 0, 0.2392], ["S", "2a", 0.1968, 0, 0.0686], ["S", "2a", 0.4386, 0, 0.7799], ["S", "2a", 0.6703, 0, 0.5165], ["S", "2a", 0.9279, 0, 0.317]], "relaxed_in": "r²SCAN", "starting_structure": "a calculated one from the Alexandria database", "slab": {"atoms": 48, "thickness_A": 20.7, "surface_cell": {"a": 6.9, "b": 7.92, "gamma": 73.3}}}, "ground_state": {"method": "r²SCAN", "program": "dft", "energy_above_hull_meV_per_atom": 29, "magnetic_order": "none"}, "notes_on_the_results": {"notes": ["As cut, the slab has an electric field inside, from a polar cut or from charge that passes between its sides, and it wasn't relaxed. Another termination of this face needn't have one. Such a field tilts a slab's levels, and makes its energy depend on its thickness. So its figures are unreliable, and none is given as a value.", "The remaining notes are on the crystal's structure and ground state.", "Without spin–orbit coupling, a narrow gap in r²SCAN of a compound of Sb, Te, Hg or Tl can be too wide as well as too narrow."], "on_the_method": {"known_error": "None applies, since it gives no value."}}, "run_times": {"this_property": ["The learned potential PET-OMat, first guess at the structure, which DFT may not use (8 atoms): 7 s on 4 vCPUs (AMD EPYC).", "The learned potential PET-OMat, screening and relaxations of candidate slabs, 5 runs (at most 128 atoms): from 69 s (1 face) to 4.7 min (15 faces) on 16 vCPUs (AMD EPYC), summing to 10 min.", "r²SCAN relaxation in a fixed cell, 4 runs (cell with vacuum): from 32 s (48 atoms, 6 k-points, 4 steps) to 69 s (72 atoms, 8 k-points, 5 steps) on 16 vCPUs (AMD EPYC), summing to 3.4 min.", "r²SCAN single point, 23 runs: from 10 s (8 atoms, 255 k-points) to 2.2 min (48 atoms, 56 k-points, cell with vacuum) on 16 vCPUs (AMD EPYC), summing to 20 min.", "r²SCAN single point, 2 runs (8 atoms): 19 s (320 k-points) and 24 s (224 k-points) on 4 vCPUs (AMD EPYC).", "r²SCAN single point with band energies, 2 runs (72 atoms, cell with vacuum): 2.9 min (15 k-points, bands at 17 k-points) and 3.4 min (16 k-points, bands at 15 k-points) on 16 vCPUs (AMD EPYC).", "r²SCAN single point with band energies, 2 runs (8 atoms, bands at 1 k-point): 10 s (80 k-points) and 10 s (135 k-points) on 4 vCPUs (AMD EPYC).", "HSE06 single point (8 atoms, 80 k-points): 17 s on 16 vCPUs (AMD EPYC).", "HSE06 single point, 2 runs (48 atoms, cell with vacuum): 2.2 min (5 k-points) and 2.8 min (6 k-points) on 16 vCPUs (AMD EPYC).", "Together these used 12 vCPU-hours.", "These runs were for 7 cuts of its faces together."]}}